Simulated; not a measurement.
{"formula": "Mg2NiO3", "space_group": "P-3m1", "property": "electronic permittivity and Born charges", "method": {"name": "HSE06 perturbation theory, with the ions held, on the structure from r²SCAN+U (U = 2.4 eV on Ni), in its magnetic order", "program": "dft", "known_error": "In our tests of HSE06 on 15 magnetic insulators, beside four in which it gave no value or didn't finish, the electronic permittivity was typically 6% from the measured one, and no crystal's mean error was much over 10%, except in two compounds of Eu, whose values were 20 and 51% too high."}, "notes": ["The indices and the reflectance, at normal incidence, hold well below the gap and above the vibrations, and the polarisability is by Clausius and Mossotti's relation. A single permittivity is a mean over directions, and the single index and the reflectance follow from the mean electronic permittivity. The principal indices are listed lowest first, and the birefringence is their spread.", "Tensors have x along a and y in the plane of a and b, and a Born tensor is that of the atom at its site's listed position, with a row for each direction of the field. An element's sites are numbered in the structure's order.", "The structure's stability wasn't tested in HSE06.", "The remaining notes are on the crystal's structure and ground state.", "In our tests on oxides of divalent Mn or Ni, the gap in r²SCAN with a U was mostly too narrow, by up to 1.8 eV.", "r²SCAN+U can choose the wrong magnetic order, or give one to a crystal that really has none."], "caution": "The crystal's structure or ground state is in some doubt; see the notes after the results.", "values": {"electronic_permittivity": 3.49, "refractive_index": 1.87, "principal_refractive_indices": [1.846, 1.877, 1.877], "birefringence": 0.032, "reflectance_below_the_gap": 0.091, "electronic_polarisability_Å3_per_formula_unit": 6.0, "electronic_permittivity_tensor": [[3.52, 0, 0], [0, 3.52, 0], [0, 0, 3.41]], "born_charges_e": [{"site": "Mg", "mean": 2.11, "tensor": [[2.02, 0, 0], [0, 2.02, 0], [0, 0, 2.29]]}, {"site": "Ni", "mean": 1.9, "tensor": [[2.08, 0, 0], [0, 2.08, 0], [0, 0, 1.53]]}, {"site": "O1", "mean": -2.09, "tensor": [[-2.0, 0, 0], [0, -2.0, 0], [0, 0, -2.26]]}, {"site": "O2", "mean": -2.02, "tensor": [[-2.07, 0, 0], [0, -2.07, 0], [0, 0, -1.93]]}]}, "structure": {"cell": {"a": 2.975, "c": 7.231}, "sites": [["Mg", "2d", "1/3", "2/3", 0.3321], ["Ni", "1a", 0, 0, 0], ["O", "1b", 0, 0, 0.5], ["O", "2d", "1/3", "2/3", 0.8319]], "relaxed_in": "r²SCAN+U (U = 2.4 eV on Ni)", "starting_structure": "a calculated one from the Open Quantum Materials Database"}, "ground_state": {"method": "r²SCAN+U", "program": "dft", "energy_above_hull_meV_per_atom": 12, "magnetic_order": "ferromagnetic", "kind_of_order_is_decided_in_this_method": false}, "notes_on_the_results": {"notes": ["The remaining notes are on the crystal's structure and ground state.", "Another structure of this formula, one from OQMD in space group Immm, lies 9 meV per atom below the crystal.", "The magnetic order is undecided, since the lowest states are too close to rank with confidence.", "The gap depends on the order: in r²SCAN+U and on the same k-points, another state, with opposed spins and no net moment, has a gap that is 0.08 eV wider."]}, "run_times": {"this_property": ["HSE06 single point (6 atoms, 50 k-points, spin-polarised): 9 s on 16 vCPUs (Intel Xeon).", "HSE06 DFPT permittivity and Born charges with their ground state (6 atoms, 50 k-points, further k-points of its own for the field's response, spin-polarised): 44 s on 16 vCPUs (Intel Xeon).", "Together these used 14 vCPU-minutes."]}}